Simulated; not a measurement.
{"formula": "ScZr2Zn2", "space_group": "P4/mbm", "property": "magnetic ground state among collinear orders", "method": {"name": "r²SCAN", "program": "dft", "known_error": "On metals with no moment on V to Ni or in an f shell in our tests, it told rightly whether a magnet has a net moment or is an antiferromagnet in 4 of 7, gave moments to 7 of 18 that have no magnetic order, and made weak magnets' moments several times too large. Its competing phases and elements may have used any of our builds. Put on one zero, their energies agreed within 0.13 meV per atom in nine of ten, but about one magnetic run in fifty ended in another state."}, "structure": {"cell": {"a": 7.554, "c": 3.488}, "sites": [["Sc", "2a", 0, 0, 0], ["Zr", "4h", 0.1745, 0.6745, 0.5], ["Zn", "4g", 0.3782, 0.8782, 0]], "relaxed_in": "r²SCAN", "starting_structure": "a calculated one from the Alexandria database"}, "values": {"magnetic_order": "none", "kind_of_order_is_decided_in_this_method": true, "net_moment_μB_per_formula_unit": 0.0}, "ground_state": {"method": "r²SCAN", "program": "dft", "energy_above_hull_meV_per_atom": 75}, "notes_on_the_results": {"notes": ["No lower state came from starting with parallel or opposed spins."]}}